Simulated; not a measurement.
{"formula": "Na2UCl6", "space_group": "P4_2/mnm", "property": "Bader charges", "method": {"name": "r²SCAN+U (U = 1 eV on uranium), with Bader's analysis of the density", "program": "our DFT code", "known_error": "In our tests on over 100 crystals, our DFT code's and VASP's mean charges of an element differed by 0.01 e in the median, and by about 0.3 e at most, in perchlorates, where our DFT code's match a calculation with all the electrons."}, "notes": ["A Bader charge is not an oxidation state: in a salt it's usually smaller, and in an alloy it also counts how the atoms share the space.", "Our own script averages the atoms' charges, and gives any maximum of the density on a bond between two like atoms of a non-metal or metalloid to those atoms.", "The values leave out spin–orbit coupling.", "The remaining notes are on the crystal's structure and ground state.", "The ground state's moments on uranium are the spins alone, without the orbital moments that spin–orbit coupling brings. The real moments on uranium, and their order, may be quite different, or they may vanish.", "In our tests on UO₂, CeO₂ and CeF₃, the gap in r²SCAN+U was about 1 to 3 eV too narrow (against the measured gaps in Chen and Kaltsoyannis, J. Phys. Chem. C 126, 11426, 2022; Lukens et al., Chemical Science, 2023; and Itoh et al., Journal of Luminescence, 2009).", "r²SCAN+U can choose the wrong magnetic order, or give one to a crystal that really has none."], "caution": "The crystal's structure or ground state is in some doubt; see the notes after the results.", "structure": {"cell": {"a": 6.48, "c": 12.299}, "sites": [["Na", "4e", 0, 0, 0.335], ["U", "2a", 0, 0, 0], ["Cl", "4f", 0.2892, 0.2892, 0], ["Cl", "8j", 0.3047, 0.3047, 0.3425]], "relaxed_in": "r²SCAN+U (U = 1 eV on uranium)", "starting_structure": "a calculated one from the Open Quantum Materials Database"}, "values": {"mean_charges_e": {"Na": 0.89, "U": 2.46, "Cl": -0.71}, "mean_basin_volumes_Å3": {"Na": 9.5, "U": 19.1, "Cl": 36.1}}, "ground_state": {"method": "r²SCAN+U", "program": "our DFT code", "energy_above_hull_meV_per_atom": 0, "magnetic_order": "ferromagnetic", "kind_of_order_is_decided_in_this_method": false}, "notes_on_the_results": {"notes": ["The remaining notes are on the crystal's structure and ground state.", "The magnetic order is undecided, since the lowest states are too close to rank with confidence.", "An order of the f orbitals shifts atoms by up to 0.03 Å, which is averaged out in the structure that is given."]}, "run_times": {"this_property": ["Our DFT code, r²SCAN+U single point with Bader charges (18 atoms, 72 k-points, spin-polarised): 44 s on 16 vCPUs (Intel Xeon)."]}}